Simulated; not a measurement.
{"property": "core-level binding energies and their shifts (XPS)", "surface": "AlN(0001), with OH on three in four of the top Al atoms and H₂O on the rest", "species": "HCl (hydrogen chloride), after a reaction on the surface. It is split into Cl (with no bond to the surface) and H (bonded to the surface's O). Within the adsorbate 1 Cl–H bond opened.", "structure_from": "r²SCAN+rVV10 in our DFT code relaxed it, after a search with a learned potential. That search was for the whole adsorbate and met this product on the way, so other products may lie lower, and the barrier to it wasn't calculated. In that functional it lies at -0.96 eV from the clean slab and the free adsorbate.", "series": ["Core levels of the products of the adsorption of the hydrides of Si, P, S and Cl on AlN(0001), with OH on three in four of the top Al atoms and H₂O on the rest, changing the element", "Core levels of the products of the adsorption of the hydrogen halides on AlN(0001), with OH on three in four of the top Al atoms and H₂O on the rest, changing the halogen", "Core levels of the products of the adsorption of HCl on hydroxylated (0001) faces of semiconductors, changing the compound", "Core levels of the products of the adsorption of HCl on AlN(0001), changing how the surface is ended"], "slab": "The slab was cut from the bulk crystal, with 4 bilayers, and H on three in four of the back's N atoms, which fills its bands. The lowest 2 bilayers and those H are held. The top's arrangement is the lowest in DFT of several that annealing with the learned potential PET-MAD-S proposed. Here its cell has 48 N, 48 Al, 25 H, 12 O and Cl in all, on 1.00 nm², which makes 1.00 of the added species per nm². The slab is undoped, so the field of the crystal's spontaneous polarisation isn't screened by carriers. Its lowest empty level lies at its back, which narrows its gap and can take an adsorbate's electron. The clean face is metastable, as a rearranged form of a slab of 132 atoms lies about 2.1 eV lower in r²SCAN+rVV10.", "definition": "A binding energy is the energy that takes one electron out of that atom's core shell, with the other electrons relaxed and the nuclei held, as in the main line of an X-ray photoelectron spectrum (XPS). It counts from the clean face's vacuum level, with the substrate's own lines held where they are on the clean face, as spectra are aligned in practice. A measured spectrum counts from the sample's Fermi level, and so lies several eV lower, so it's the distances between the lines here, the substrate's included, that compare with one. A shift is this line less the other, so that a positive one is a higher binding energy. Its initial-state part is the change in the depth of the shell's Kohn–Sham level without a hole, and its final-state part is the rest, which is negative where the hole is better screened. Satellites, multiplets and vibrations are left out.", "method": "Plane-wave PAW DFT in VASP 6.6.1, in r²SCAN, HSE06 and PBEsol, all on that one structure, with a cutoff of 450 eV, real-space projectors, Gaussian smearing of 0.05 eV, the Γ point, and the Coulomb kernel cut off across the vacuum. The PAW files are N_GW, Al_GW, H, O and Cl_GW. Each energy is the difference of two self-consistent total energies, with and without the hole (ΔSCF). The hole is spherical and has no spin, and the rest of the core is frozen. The runs have no spin. The electron leaves the slab. Our own classical correction turns the thin slab, with a hole in every cell, into a thick solid with one hole. It treats the hole as a charge in a layered dielectric (after Komsa and Pasquarello, Phys. Rev. Lett. 110, 095505, 2013), whose permittivity is the slab's own answer to a field in r²SCAN. With a hole the bands' fillings are held, with few or no empty bands, so VASP's warnings of too few bands and of their order are expected. The energy is minimised until a step gains under 3 meV, or for at most 16 steps (twice, if those still gain over 30), in PBEsol from the ground state's orbitals, and then in each other functional from the last one's. That aims at the state which grows out of the ground state, though where the hole pulls an empty level down, electrons can drift into it. Charges are Bader's, from critic2, and count the hole's own. They're only a rough guide to a shift, since a hole makes its atom's basin swell, and the border between two atoms of one element moves easily. So a species' gain of Bader electrons overstates what the hole draws from the slab, most of all where its atom is bonded to the surface. A bond here is a distance within about 0.4 Å of the sum of two covalent radii.", "scale": "The calculation gives only differences, so each functional is made to match one measured line of each element, which no shift depends on: Cl 2p3/2 at 207.39 eV in HCl gas (as given by Beach, 1985); O 1s at 539.9 eV in H2O gas (as given by Ozaki et al., 2016); Al 2p3/2 at 72.7 eV from the Fermi level in aluminium (as given by Preobrajenski et al., 2021), with HSE06 made to match r²SCAN on AlCl3 gas instead; N 1s at 405.52 eV in NH3 gas (as given by Jana and Herbert, 2023). ", "known_errors": "Our lab check was on OH, water and small molecules on oxides, half of them on TiO₂. r²SCAN missed 14 measured shifts between two lines of one element in one sample by 0.30 eV on average, or 11% of their mean size (HSE06 by 0.31 eV and PBEsol by 0.29 eV), and by 1.1 at most, and had the right sign in 14 of the 14 of 0.2 eV or more. It missed 4 distances between lines of unlike elements by 0.34 eV on average, or 0.16% (HSE06 by 0.26 eV and PBEsol by 0.53 eV), and by 0.5 at most. That met our own marks. It had no case like this one, with such a species on this sort of substrate, so these values' errors may be larger. The scale of Al is set in a metallic crystal, and carries over to other materials less well. On such scales r²SCAN's binding energies of gases were off from measurements by -0.1 to +0.1 eV for Sn, -1.2 to -0.3 eV for Ti, -1.1 to -0.3 eV for Cr, +0.3 to +0.4 eV for Fe and +0.2 to +0.9 eV for Co (at most 0.3%), and no other element was tested. A distance between such a line and another element's has that error too, and shifts between like compounds should be surer. On the molecules by which we chose the PAW files, r²SCAN's shifts differed on average from those of all-electron PySCF, whose whole core relaxes, by 0.09 eV for Cl (3%; 7 molecules; 0.03 eV in the final-state part alone), 0.03 eV for O (2%; 8 molecules; 0.05 eV in the final-state part alone), 0.15 eV for Al (6%; 6 molecules; 0.09 eV in the final-state part alone) and 0.04 eV for N (1%; 8 molecules; 0.02 eV in the final-state part alone). In tests on a few insulators and semiconductors, a line moved by 0.03 eV on average and 0.16 at most with the holes twice as far apart, at the same coverage (21 holes, in PBEsol); by 0.03 eV on average and 0.10 at most with a thicker slab (9 holes, in PBEsol); by 0.01 eV on average and 0.08 at most with a finer k-mesh (15 holes, in PBEsol); by 0.03 eV on average and 0.13 at most with a cutoff of 600 eV and exact projectors (9 holes, in r²SCAN). Between our thin slabs of one compound, the distance of the substrate's own lines from each other varies by up to about 0.4 eV (0.7 in SrTiO₃). No shift of a surface species from a free molecule was checked against measurements, and such a one also has the error of the face's vacuum level. The lines are for this coverage, and include the field of the species in the other cells. In three PBEsol tests outside metals, a quarter of the coverage moved a line by 0.14 to 0.37 eV, or 14 to 27% of the species' change to the vacuum level. A line also depends on its structure: bonds 0.02 Å shorter moved one molecule's Hf 4f by 0.22 eV.", "substrate": {"about": "Its own lines are of a hole on one atom near the clean slab's middle, which is only 5 Å under its outermost atoms, moved by their initial-state shifts to the mean of that element's atoms there.", "doubt": "This polar slab has a field of its own, which tilted the inner levels by about 0.38 eV a bilayer in a PBEsol test of one ending. That lowers the top's lines against the substrate's own by roughly 0.55 eV, which isn't taken out, and can be most of a shift.", "binding_energy_eV": {"Al 2p3/2": {"r²SCAN": 78.52, "HSE06": 78.49, "PBEsol": 78.33}, "N 1s": {"r²SCAN": 401.79, "HSE06": 401.89, "PBEsol": 401.9}}, "standard_deviation_of_those_atoms'_levels_in_r²SCAN_eV": {"Al": 0.2, "N": 0.04}, "electronic_permittivity_in_the_slab's_middle_in_r²SCAN": 4.3, "change_of_the_vacuum_level_from_the_clean_face's_in_r²SCAN_eV": 0.96}, "lines": [{"line": "Cl 2p3/2", "atom": "Cl1", "which_is": "Cl (which has no bond to the surface)", "atoms_like_it_with_itself": 1, "hydrogen_bonds": ["accepted from O, 1.83 Å from the H", "accepted from O, 2.16 Å from the H", "accepted from O, 1.90 Å from the H"], "height_over_the_clean_face's_outermost_heavy_atom_ang": 2.1, "binding_energy_eV": {"r²SCAN": 202.62, "HSE06": 202.56, "PBEsol": 202.71}, "shifts": [{"from": "free HCl's Cl bonded to H", "eV": {"r²SCAN": -4.77, "HSE06": -4.83, "PBEsol": -4.68}, "initial-state_part_in_r²SCAN_eV": -2.5, "final-state_part_in_r²SCAN_eV": -2.27}], "in_r²SCAN": {"bader_charge_without_and_with_the_hole_e": [-0.71, 0.07], "species'_gain_of_bader_electrons_with_the_hole": 0.22, "correction_for_the_hole's_images_already_included_eV": 3.67}}, {"line": "O 1s", "atom": "O2", "which_is": "surface O bonded to 2 H and Al", "atoms_like_it_with_itself": 1, "bond_lengths_ang": {"H": [1.02, 1.03], "Al": [1.82]}, "hydrogen_bonds": ["donated to O, 1.55 Å from the H", "donated to Cl, 1.90 Å from the H"], "height_over_the_clean_face's_outermost_heavy_atom_ang": 0.0, "binding_energy_eV": {"r²SCAN": 537.8, "HSE06": 537.77, "PBEsol": 537.67}, "in_r²SCAN": {"bader_charge_without_and_with_the_hole_e": [-1.46, -0.88], "correction_for_the_hole's_images_already_included_eV": 3.34}}], "agreement_of_the_functionals": {"shifts_whose_sign_they_agree_on": 1, "shifts_whose_sign_they_disagree_on": 0, "their_mean_span": "0.15 eV, or 3% of the shifts' mean size"}, "clean_face's_top_atoms'_binding_energies_in_r²SCAN_eV": ["O bonded to H and Al, 0.0 Å deep: 536.32", "O bonded to 2 H and Al, 0.0 Å deep: 538.47"], "structure": {"about": "In Å, with z along the outward normal. The atoms with lines are numbered, and the rest of the species and the slab's nearest atoms follow.", "cell_ang": [[10.752, 0.0, 0.0], [-5.376, 9.311, 0.0], [0.0, 0.0, 23.0]], "atoms": ["Cl1 0.00 0.00 0.00", "O2 1.90 0.55 -2.12", "H 1.29 0.20 -1.38", "H 1.99 1.56 -1.94", "Al 1.89 0.29 -3.92", "H -0.55 -1.13 -1.33", "H -0.68 1.49 -1.41", "O 1.99 3.10 -2.14", "H 4.37 -0.23 -1.86", "H 3.49 -1.67 -1.89", "N 0.99 1.83 -4.50", "O -0.87 -1.69 -2.13", "O 4.64 1.45 -2.14", "N 3.68 0.27 -4.51", "O 4.36 -1.20 -2.14", "N 1.02 -1.29 -4.46", "H 2.71 3.53 -1.65", "O -1.04 2.04 -2.13", "O 2.14 -2.60 -2.12", "H -2.85 0.25 -1.53", "Al 1.93 3.35 -3.88", "H -0.80 -2.69 -1.93", "Al -0.80 1.84 -3.84", "Al 4.63 1.79 -3.86"]}, "run_times": ["the ground state of a slab in VASP, in PBEsol and then r²SCAN and then HSE06, with its answer to a field (134 atoms): 637 s on 16 vCPUs (AMD EPYC).", "a core hole of a slab in VASP, in PBEsol and then r²SCAN and then HSE06, 2 runs (134 atoms): 386 to 452 s each on 16 vCPUs (AMD EPYC, Intel Xeon)."]}